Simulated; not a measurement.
{"step": "Mo((CH3)3CN)2(N(CH3)2)2* + O* → Mo((CH3)3CN)2(CH3NCH2)(N(CH3)2)* + OH*", "covered_by": "O*, 16 in the cell, or 9.1 a nm²", "face": "Mo(110)", "about": "Part of a network of reactions for the thermal atomic layer deposition of Mo on itself. The slab was cut from the crystal at rev-vdW-DF2's lattice (a = 3.149 Å), and is 6.7 Å thick, with its lowest 50% of atoms held. In rev-vdW-DF2's tests of this slab with Cl, CO and an adatom, a finer k-mesh than the energies' moved an energy of adsorption by up to 0.03 eV (1.5%), a wider cell (where the site was the same) by 0.02 eV (0.8%), and more held layers by 0.02 eV (0.9%), where the percentages are of those energies' mean size. ", "method": "Plane-wave PAW DFT in our DFT code. rev-vdW-DF2 made the structures and vibrations, from starts that learned potentials proposed, and r²SCAN+rVV10, optB88-vdW and RPBE are single points on those structures. optB88-vdW is close kin to rev-vdW-DF2, so their agreement shows little. RPBE has no dispersion, so it binds large fragments too weakly, to the slab and to each other. A star marks what is adsorbed. Energies are electronic, with no zero-point energy unless they say so. PET-MAD ran with D3 dispersion. The slab is Mo100, with its lowest 50 atoms held, in a cell of 1.75 nm² by 27.5 Å, with a dipole correction. Its k-mesh is 2×2 shifted for structures and 3×3 for energies, which are extrapolated from a Gaussian smearing of 0.2 eV. Each energy had a search for lower electronic states. rev-vdW-DF2's also tested for a magnet, and the other methods have spin only where it found one. In a bond or a structure the slab's atoms are marked (s) and the layer's (l), and z is from the slab's highest atom under the layer alone. Atoms count as bonded within 1.22 times the sum of their covalent radii plus 0.1 Å, and hollows of different stacking aren't told apart. Wavenumbers are with the slab held still, so by the reduced mass the stretch of a bond to one of its atoms is too low, by up to about half where that atom is much the lighter. The layer is held still too, so the stretch of a heavy atom's bond to one of its light atoms can be several times too low. The layer's copies are spectators, and whatever the equation names is added to them. Every structure has that same count, which stay whole on the slab but are arranged anew, and its energy is taken against the layer alone, as its own search arranged it, which needn't be the lowest way. What is added can squeeze the spectators into the rest of a small cell, which can cost more than on a wide face at this coverage. Only a metal atom that is added, bare or in a complex, may bond to spectators, and not if one of its ligands is their like. Any other bond to one counts as another species, and so as another step. Whether such a layer would form, or last at a process's temperature, isn't tested here. Each reactant and product is at its lowest found, in a cell of its own with the whole layer. But Mo((CH3)3CN)2(N(CH3)2)2* was sought by landing the free molecule, so a lower form may lie behind a barrier. A path may pass through such a form, and the values still count from the given one.", "the_layer_alone_in_rev-vdW-DF2": {"copies_by_their_bonds": {"O to 3 Mo": 15, "O to 4 Mo": 1}}, "search": "The learned potential PET-MAD began 18 scans and 40 guesses with the bonds half made, tried tops in 64 further arrangements of the spectators, and refined the lowest. A further search put DFT's top on the clean face among the spectators. DFT tried only the lowest few paths, and a lower one may exist. Moves between sites, of the spectators too, are taken to be faster than the step.", "known_errors": ["Against 15 barriers of small molecules on Ru, Rh, Ir and NiAl, derived from measurements (three are those of functionals that match molecular beams, one of them RPBE), the mean absolute error was 0.41 eV (46% of the mean size) in rev-vdW-DF2, 0.50 (55%) in r²SCAN+rVV10, 0.35 (39%) in optB88-vdW and 0.16 (18%) in RPBE. On average rev-vdW-DF2 put the 7 from the gas 0.56 eV (77%) too low, the 5 splittings on the surface 0.29 eV (31%) too low and the 3 recombinations 0.28 eV (22%) too high. In rev-vdW-DF2, 29 differences between them of over 0.2 eV (0.87 on average) were 58% off, and 86% had the right sign. So rev-vdW-DF2 missed our pass mark (0.2 eV and 25%, with differences under 50% off and 85% right in sign). RPBE met it. Trends between faces are barely tested. No measured case had a halogen, a precursor or a large ligand, or was on Mo or a silicide.", "In all 26 whole reactions that were checked against tabulated enthalpies (of metal halides, carbonyls and RuO₄), all four methods put the way from the gaseous precursor to the film too far uphill, by a mean 1.6 to 1.9 eV a molecule (47% to 57% of the mean size). Their spread doesn't show this error, and how it's shared among the steps is unknown.", "That check is of clean faces. Among spectators only two values were checked, water's binding among O on Ru and CO's barrier to burning among O on Rh (with 0.44 of a layer, against the measured 0.5), and the mean absolute error was 0.18 eV (20% of the mean size) in rev-vdW-DF2, 0.33 (37%) in r²SCAN+rVV10, 0.18 (21%) in optB88-vdW and 0.27 (30%) in RPBE. These are too few for a pass.", "A lower arrangement may exist. A fragment that is no step's reactant has seldom had such a start.", "Of 161 random states and tops on covered faces, a search twice as long from another seed found one lower by over 0.1 eV for 29 (18%), by 1.12 eV at most, and only a higher one for 25. It found one for 1 of the 2 that had none.", "In 14 random cases with no spin in the narrower cells, VASP's r²SCAN+rVV10 gave the saddles' heights over their two ends within 0.008 eV of this program's on average (1.0% of their mean size), and 0.04 eV at worst."], "outcome": "The top is a saddle that was converged on DFT's forces, with a negative curvature along its mode. DFT relaxations from its two sides gave the structures before and after it. Those could stop at 0.05 eV/Å, so either may be a shelf and no true minimum.", "top_above_the_reactants_eV": {"covered": {"rev-vdW-DF2": 1.34, "r²SCAN+rVV10": 1.42, "optB88-vdW": 1.43, "RPBE": 1.44, "range": "0.10 eV, 7% of their mean size (0.09 eV without RPBE)"}, "clean": {"rev-vdW-DF2": 1.44, "r²SCAN+rVV10": 1.48, "optB88-vdW": 1.53, "RPBE": 1.54}}, "rise_of_the_top_from_the_clean_face_eV": {"rev-vdW-DF2": 2.11, "r²SCAN+rVV10": 2.16, "optB88-vdW": 2.07, "RPBE": 2.75, "range": "0.68 eV, 30% of their mean size (0.09 eV without RPBE)", "signs": "agree"}, "rates": {"about": "By transition-state theory, at kT/h over the highest in free energy of the top and the two sides, with no tunnelling, diffusion or count of equivalent paths. Where two fragments meet, a constant is per site, and is to be multiplied by both coverages. The adsorbate's atoms vibrate harmonically on a rigid slab, with imaginary modes and those under 50 cm⁻¹ raised to that, which understates the entropy of what is loosely bound. They leave out the layer's own vibrations and the entropy of its arrangements. The products apart have no energy here, so no rise to them is counted.", "°C": [200, 300, 400], "forward": {"rev-vdW-DF2_zero_point_change_to_the_top_eV": -0.13, "rev-vdW-DF2_prefactor_over_the_top_at_300_°C_per_s": "3.7e+12", "log10_rate_constant_per_s": {"rev-vdW-DF2": [-0.4, 1.9, 3.5], "r²SCAN+rVV10": [-1.3, 1.2, 2.9], "optB88-vdW": [-1.4, 1.1, 2.8], "RPBE": [-1.5, 1.0, 2.8], "range": [1.1, 0.9, 0.7], "range_without_RPBE": [1.0, 0.8, 0.7]}}}, "in_rev-vdW-DF2": {"apart": {"Mo((CH3)3CN)2(N(CH3)2)2*": "Mo to 4 Mo; N to 1 Mo (×4); C to 1 Mo", "O*": "O to 3 Mo"}, "along_the_path": {"before": {"eV_against_the_top_on_the_structures_mesh": -1.07, "parting_C30–H33_Å": 1.1, "forming_H33–O48_Å": 2.34, "bonded": "Mo to 4 Mo; N to 1 Mo (×4); O to 3 Mo"}, "top": {"eV_against_the_top_on_the_structures_mesh": 0.0, "parting_C30–H33_Å": 1.46, "forming_H33–O48_Å": 1.22, "bonded": "Mo to 4 Mo; N to 1 Mo (×4); C to 1 Mo; H to 1 Mo; O to 3 Mo"}, "after": {"eV_against_the_top_on_the_structures_mesh": -1.2, "parting_C30–H33_Å": 2.98, "forming_H33–O48_Å": 0.98, "bonded": "Mo to 4 Mo; N to 1 Mo (×4); C to 2 Mo; O to 3 Mo"}}, "at_the_top": {"bonds_to_the_slab_Å": {"Mo1–Mo(s)": [2.67, 2.68, 2.75, 2.77], "N15–Mo(s)": [1.97], "N29–Mo(s)": [1.97], "C30–Mo(s)": [2.35], "H33–Mo(s)": [1.96], "N34–Mo(s)": [2.23], "N43–Mo(s)": [2.25], "O48–Mo(s)": [2.04, 2.11, 2.2]}, "own_bonds_Å": {"C2–C6": 1.55, "C6–C7": 1.54, "C6–C11": 1.54, "Mo1–N15": 2.08, "C6–N15": 1.5, "C16–C20": 1.54, "C20–C21": 1.55, "C20–C25": 1.54, "Mo1–N29": 2.1, "C20–N29": 1.51, "Mo1–N34": 2.18, "C30–N34": 1.45, "N34–C35": 1.47, "Mo1–N43": 2.17, "C39–N43": 1.48, "N43–C44": 1.46, "H33–O48": 1.22}, "bader_charge_e": -1.84, "bader_charges_e": {"Mo1": 1.21, "C2": 0.01, "C6": 0.33, "C7": 0.0, "C11": 0.02, "N15": -1.09, "C16": 0.01, "C20": 0.31, "C21": 0.02, "C25": 0.01, "N29": -1.09, "C30": -0.05, "N34": -1.09, "C35": 0.29, "C39": 0.28, "N43": -1.1, "C44": 0.29, "O48": -1.05}, "work_function_eV": {"the_layer_alone": 5.62, "with_it": 4.46}, "wavenumbers_cm-1": "1324i 73 82 85 109 116 128 137 145 152 164 174 186 192 204 205 216 218 224 235 244 250 259 264 270 280 285 297 305 314 319 344 361 371 379 388 401 402 410 417 426 459 482 498 501 509 516 526 530 541 545 546 645 762 771 857 888 889 891 893 895 914 925 930 935 977 996 996 1001 1002 1004 1058 1063 1091 1106 1119 1130 1131 1136 1164 1167 1175 1182 1187 1201 1227 1331 1340 1340 1351 1357 1358 1369 1378 1397 1405 1413 1419 1424 1424 1428 1431 1435 1436 1437 1441 1443 1447 1454 1457 1463 1465 1475 1483 1565 2825 2845 2897 2905 2909 2911 2951 2958 2958 2960 2965 2969 2983 2989 2993 2999 3006 3016 3020 3035 3042 3046 3053 3057 3076 3085 3095 3125 3134", "to_the_nearest_spectators_Å": ["H37–O(l) 2.12", "H41–O(l) 2.12", "H18–O(l) 2.13"], "structure_Å": "Mo1 0.00 0.00 1.97; C2 -2.29 3.03 3.75; H3 -2.93 3.24 4.62; H4 -2.69 3.62 2.91; H5 -1.28 3.39 4.00; C6 -2.33 1.51 3.47; C7 -1.49 0.82 4.56; H8 -1.55 -0.27 4.51; H9 -1.84 1.12 5.57; H10 -0.43 1.13 4.48; C11 -3.82 1.12 3.61; H12 -4.04 0.07 3.38; H13 -4.45 1.75 2.97; H14 -4.12 1.30 4.65; N15 -1.73 1.13 2.15; C16 3.91 -1.17 3.45; H17 4.09 -0.12 3.22; H18 4.50 -1.77 2.75; H19 4.30 -1.36 4.46; C20 2.43 -1.60 3.43; C21 2.48 -3.14 3.61; H22 1.54 -3.58 3.95; H23 3.24 -3.36 4.37; H24 2.80 -3.65 2.69; C25 1.71 -1.00 4.65; H26 2.14 -1.42 5.57; H27 0.64 -1.24 4.65; H28 1.83 0.09 4.70; N29 1.73 -1.17 2.16; C30 0.46 3.17 2.08; H31 0.76 3.73 3.00; H32 -0.63 3.06 2.12; H33 0.72 4.52 1.62; N34 1.11 1.87 2.04; C35 2.27 1.93 2.95; H36 1.91 1.95 3.99; H37 2.87 2.83 2.77; H38 2.91 1.06 2.80; C39 -0.64 -2.91 2.89; H40 0.36 -3.17 2.52; H41 -1.27 -3.80 2.83; H42 -0.57 -2.61 3.95; N43 -1.21 -1.80 2.10; C44 -2.62 -1.78 2.49; H45 -2.74 -1.63 3.58; H46 -3.14 -0.92 2.01; H47 -3.11 -2.74 2.26; O48 0.41 5.62 1.19; Mo(s) -0.98 -1.38 -0.10; Mo(s) -1.75 1.13 0.18; Mo(s) 1.73 -1.22 0.19; Mo(s) 0.92 1.36 -0.13; Mo(s) 0.04 3.89 -0.11; Mo(s) -0.94 6.44 -0.10; Mo(s) 1.80 6.52 -0.13; O(l) 4.00 3.03 0.99; O(l) -1.54 -4.82 0.99; O(l) 5.73 -2.10 1.04"}}, "notes": ["Some of the clean face's values are from a cell of another width."], "run_times": ["a search for a fragment's layers with the learned potential PET-MAD (137 atoms): 3,365 s on 16 vCPUs (AMD EPYC).", "anneals by molecular dynamics, and relaxations with a learned potential, and not DFT (116 atoms): 121 s on one shared H100.", "relaxations with a learned potential, and not DFT (116 atoms): 2 s on one shared H100.", "rev-vdW-DF2 relaxation of a slab in our DFT code, 4 runs (116 atoms): 97 to 156 s each on 16 vCPUs (AMD EPYC).", "rev-vdW-DF2 single point on a slab in our DFT code, with a search for lower electronic states, 2 runs (116 atoms): 69 to 389 s each on 16 vCPUs (AMD EPYC).", "a search for a fragment's poses with the learned potential PET-MAD (147 atoms): 1,526 s on 16 vCPUs (AMD EPYC).", "a search for a step's saddles with the learned potential PET-MAD, 3 runs (148 to 164 atoms): 803 to 2,905 s each on 16 vCPUs (AMD EPYC).", "a search for a fragment's poses among spectators with the learned potential PET-MAD (163 atoms): 1,954 s on 16 vCPUs (AMD EPYC).", "rev-vdW-DF2 search for a saddle and its ends in our DFT code, with the learned potential PET-MAD choosing the steps, 2 runs (164 atoms): 1,808 to 2,515 s each on 16 vCPUs (AMD EPYC, Intel Xeon).", "a run of our DFT code that needed more memory, 2 runs (116 to 164 atoms): 295 to 333 s each on 16 vCPUs (AMD EPYC).", "rev-vdW-DF2 single point on a slab in our DFT code, with a search for lower electronic states, 2 runs (116 to 164 atoms): 346 to 488 s each on 32 vCPUs (AMD EPYC).", "r²SCAN+rVV10 single point on a slab in our DFT code, with a search for lower electronic states, 2 runs (116 to 164 atoms): 463 to 479 s each on 16 vCPUs (AMD EPYC).", "optB88-vdW single point on a slab in our DFT code, with a search for lower electronic states, 2 runs (116 to 164 atoms): 127 to 138 s each on 16 vCPUs (AMD EPYC).", "RPBE single point on a slab in our DFT code, with a search for lower electronic states, 2 runs (116 to 164 atoms): 114 to 153 s each on 16 vCPUs (AMD EPYC).", "rev-vdW-DF2 force constants of an adsorbate by finite differences in our DFT code, 8 runs (164 atoms): 1,706 to 2,066 s each on 16 vCPUs (AMD EPYC)."]}